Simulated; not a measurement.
{"formula": "CsGeI3", "space_group": "R3m", "property": "relaxed structure and ground state", "method": {"name": "vdW-DF2", "program": "VASP 6.6.1", "in_general": "The crystal is relaxed with density functional theory in VASP, a plane-wave PAW code, using vdW-DF2, a nonlocal van der Waals functional, with spin. DFT starts from a learned potential's guess (PET-MAD or PET-OMat) where that lies near the starting structure, and from the starting structure too where the guess goes far. A few collinear magnetic orders are tried wherever a moment survives, and the relaxation keeps the starting symmetry unless such an order lowers it. All this is at 0 K, for perfectly ordered crystals, without zero-point energy, spin–orbit coupling or a Hubbard U. VASP gives the energies, forces and stresses, and our own optimiser moves the atoms and the cell, with the stress corrected for the finite cutoff.", "caveats": ["Spin–orbit coupling, which is left out, may narrow this gap. In our tests on 207 iodides, pooled over methods from PBE and r²SCAN to hybrids and G₀W₀, it took 0.2 eV off the gap in the median, and up to 0.5."]}, "structure": {"cell": {"a": 8.682, "c": 11.2}, "sites": [["Cs", "3a", 0, 0, 0], ["Ge", "3a", 0, 0, 0.4692], ["I", "9b", 0.1665, 0.8335, 0.3465]], "relaxed_in": "vdW-DF2", "starting_structure": "a measured one from the Crystallography Open Database", "before_relaxation": {"space_group": "R3m", "cell": {"a": 8.358, "c": 10.61}, "sites": [["Cs", "3a", 0, 0, 0], ["Ge", "3a", 0, 0, 0.4706], ["I", "9b", 0.1639, 0.8361, 0.3391]]}}, "values": {"volume_Å3_per_atom": 48.74, "density_g_per_cm3": 3.99, "formation_energy_eV_per_atom": -0.924, "band_gap_eV": 1.43, "least_direct_gap_eV": 1.43, "magnetic_order": "none"}, "measured": ["Measured at an unlisted temperature: a = 8.358 Å and c = 10.610 Å (Stoumpos et al., Journal of the American Chemical Society, 2015; COD 4123710). The relaxed volume is 13.9% larger. In the measured cell, the relaxed fractional coordinates put every atom within 0.06 Å of its measured place."], "notes_on_the_results": {"notes": ["Relaxed CsGeI₃: space group R3m, 5 atoms in the primitive cell, 48.74 Å³ per atom, 3.99 g/cm³", "Neighbours: Cs has 12 I (6 at 4.34, 3 at 4.38 and 3 at 4.62 Å) [CsI₁₂ cuboctahedron]. Ge has 6 I (3 at 2.86 and 3 at 3.44 Å) [GeI₃ trigonal pyramid]. I has 2 Ge at 2.86 and 3.44 Å (166° apart) and 4 Cs (2 at 4.34, 1 at 4.38 and 1 at 4.62 Å).", "Formation energy: −0.924 eV per atom, from bcc Cs (space group Im-3m), Ge (space group Fd-3m) and solid I₂ (space group Cmce).", "Magnetism: no moments survive from a start with parallel spins.", "Band gap (vdW-DF2): 1.43 eV, direct, at the zone-boundary point k = (0, 0, 1.5). Spin–orbit coupling, which is left out, may narrow this gap. In our tests on 207 iodides, pooled over methods from PBE and r²SCAN to hybrids and G₀W₀, it took 0.2 eV off the gap in the median, and up to 0.5. Here k is in the reciprocal axes of the conventional cell."]}, "run_times": {"this_calculation": ["VASP, vdW-DF2 single point (5 atoms, 3×3×3 k-mesh, spin-polarised, light settings): 32 s on 16 vCPUs (Intel Xeon).", "The learned potential PET-OMat, finite-difference Hessian to precondition DFT's relaxation, 2 runs (5 atoms): 8 to 11 s each on 4 vCPUs (AMD EPYC).", "VASP, vdW-DF2 relaxation, 2 runs (5 atoms, 5 steps): 72 s (3×3×3 k-mesh) and 3.2 min (108 k-points) on 16 vCPUs (AMD EPYC).", "VASP, vdW-DF2 single point with band energies, 3 runs (5 atoms, 50 k-points): from 29 s (bands at 19 k-points) to 99 s (bands at 77 k-points) on 16 vCPUs, summing to 2.7 min.", "Together these used 2.1 vCPU-hours."]}}